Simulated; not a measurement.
{"formula": "K3Na2SnP3", "space_group": "Cmce", "property": "point defect", "of": {"defect": "Na vacancy", "site": ["Na", "8d", 0.0808, 0, 0]}, "method": {"name": "HSE06 supercell at one k-point, with the atoms held where r²SCAN+rVV10 left them after a search in PBEsol, and corrected for its size", "program": "VASP 6.6.1, with our DFT code for the band gap and the permittivities, and pydefect 0.10.1 for the correction", "known_error": "This sort of defect wasn't checked systematically, but donors' levels deeper than 0.1 eV were 0.3 eV from measured ones on average, and anion vacancies' 0.5 eV; it binds localised holes less deeply than our study in r²SCAN, by up to 2 eV in the widest gaps."}, "notes": ["VASP then ran HSE06 on three of the defect's structures and on the perfect cell, with the atoms held. Those are the states that were stable in r²SCAN or might become so, and the hybrid hasn't tested any other charge. The valence-band top is the perfect cell's highest level, moved by r²SCAN's step from its k-point to the true top, and the gap of 1.8 eV is HSE06's by our DFT code. These values leave out spin–orbit coupling, which hardly changes the ground state's gap.", "The remaining notes are on the crystal's structure and ground state.", "The gap in r²SCAN+rVV10 is typically 20 to 30% too narrow, by our tests."], "caution": "Some of these results are doubtful; see the notes after them.", "values": {"host_band_gap_eV": 1.82, "stable_charges": [0, -1], "further_charges_may_be_stable": true, "transition_levels": [{"charges": "0/-1", "above_valence_band_eV": 0.34, "below_conduction_band_eV": 1.48}]}, "structure": {"cell": {"a": 19.827, "b": 6.617, "c": 14.904}, "sites": [["K", "8f", 0, 0.2359, 0.1802], ["K", "16g", 0.1673, 0.228, 0.8239], ["Na", "8d", 0.0808, 0, 0], ["Na", "8d", 0.2446, 0, 0], ["Sn", "8d", 0.4114, 0, 0], ["P", "8f", 0, 0.2043, 0.407], ["P", "16g", 0.1583, 0.2205, 0.604]], "relaxed_in": "r²SCAN+rVV10", "starting_structure": "a calculated one from the Materials Project"}, "ground_state": {"method": "r²SCAN+rVV10", "program": "our DFT code", "energy_above_hull_meV_per_atom": 0, "magnetic_order": "none"}, "notes_on_the_results": {"notes": ["Charges from +1 to −1 were calculated, in a supercell of 72 atoms whose images lie 10.5 Å apart. There, at one mean-value k-point, away from Γ, VASP relaxed ten defect structures with PBEsol, and then, with r²SCAN+rVV10, the best at each charge that the defect held. A relaxation stops, often at its first step in the second functional, once it is predicted to gain under 4 meV more in the first or 8 meV in the second, and that gain is counted. One that runs out of steps may have up to 50 meV left. The size correction (after Kumagai and Oba) uses a static permittivity of 8.6 to 13.2 by axis. Of two sites it is on the one that is lowest at a charge of −1, by 0.21 eV in PBEsol. Its other charges were started only there, and on another site its levels may differ.", "As the Fermi level rises through the gap, the defect's charge goes from 0 to −1. (0/−1) lies 0.34 eV above the valence-band top and 1.48 eV below the conduction-band bottom. No positive state was found to be stable in the gap (but no starting structure put a second hole into the first one's distortion).", "Counting from the valence-band top, the study from r²SCAN+rVV10's energies, in the same gap, has (0/−1) at 0.60 eV. That study's energy at a charge of 0 isn't plain r²SCAN's, whose self-interaction tends to spread a carrier. The trapped hole's energy is taken from its orbital, as calculated in the same structure without that carrier.", "At a charge of −1, its 4 nearest P (at first 2.87 Å away) move about 0.1 Å outwards, its 2 nearest Na (at first 3.20 to 3.25 Å away) move about 0.15 Å inwards, its 2 nearest Sn (at first 3.31 Å away) move about 0.05 Å inwards, and its 2 nearest K (at first 3.48 Å away) move about 0.25 Å inwards. At a charge of 0, with one unpaired electron and 60% of the atoms' spin on one P, its 4 nearest P (at first 2.87 Å away) move about 0.05 Å outwards, its 2 nearest Na (at first 3.20 to 3.25 Å away) move about 0.1 Å inwards, its 2 nearest Sn (at first 3.31 Å away) move by under 0.05 Å on average, and its 2 nearest K (at first 3.48 Å away) move about 0.2 Å inwards.", "With self-interaction taken out, the study in r²SCAN traps a hole 0.60 eV from the valence-band top, at a charge of 0. Methods can differ by half an eV or more on such a carrier, even on one structure.", "The study in r²SCAN has these doubts, which the hybrid hasn't tested. With the Fermi level at the valence-band top, Sn on Na's site and a distant vacancy of Sn together cost 1.7 eV less, so there this vacancy may turn into such a pair."]}, "run_times": {"this_property": ["Our DFT code, r²SCAN single point (36 atoms, 12 k-points): 25 s on 4 vCPUs (AMD EPYC).", "Our DFT code, r²SCAN single point (36 atoms, 48 k-points): 17 s on 16 vCPUs (AMD EPYC).", "Our DFT code, r²SCAN single point with band energies, 3 runs (36 atoms): from 10 s (24 k-points, bands at 4 k-points) to 27 s (12 k-points, bands at 59 k-points) on 16 vCPUs (AMD EPYC), summing to 57 s.", "Our DFT code, HSE06 single point with band energies (36 atoms, 6 k-points, bands at 2 k-points): 2.8 min on 32 vCPUs (Intel Xeon).", "Our DFT code, r²SCAN DFPT Γ-point phonons, permittivity and Born charges with their ground state (36 atoms, 16 k-points, further k-points of its own for the field's response): 3.0 min on 16 vCPUs (AMD EPYC).", "pydefect, finite-size charge corrections, 19 runs: 1 to 3 s each on 4 vCPUs (AMD EPYC), summing to 39 s.", "Its runs, timed or not, include those on the perfect crystal, and the semilocal search for the defect's structures."]}}